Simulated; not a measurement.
{"formula": "YRhBi2", "space_group": "I4/mmm", "property": "Bader charges", "method": {"name": "r²SCAN+rVV10, with Bader's analysis of the density", "program": "our DFT code", "known_error": "In our tests on over 100 crystals, our DFT code's and VASP's mean charges of an element differed by 0.01 e in the median, and by about 0.3 e at most, in perchlorates, where our DFT code's match a calculation with all the electrons."}, "notes": ["Sites are numbered by element in the order of the structure's list, and are given only where an element's atoms differ by 0.05 e or more.", "A Bader charge is not an oxidation state: in a salt it's usually smaller, and in an alloy it also counts how the atoms share the space.", "Our own script averages the atoms' charges, and gives any maximum of the density on a bond between two like atoms of a non-metal or metalloid to those atoms.", "Electrons between the atoms, as in an electride, count as an atom's unless the density has a maximum there.", "The values leave out spin–orbit coupling.", "The remaining notes are on the crystal's structure and ground state.", "The magnetic orders were compared without spin–orbit coupling, which is strong on Rh, and can change which is lowest."], "caution": "The crystal's structure or ground state is in some doubt; see the notes after the results.", "values": {"mean_charges_e": {"Y": 1.68, "Rh": -0.86, "Bi": -0.41}, "charges_of_unlike_sites_e": {"Bi1": -0.57, "Bi2": -0.24}, "mean_basin_volumes_Å3": {"Y": 16.4, "Rh": 20.6, "Bi": 30.5}}, "structure": {"cell": {"a": 4.54, "c": 19.021}, "sites": [["Y", "4e", 0, 0, 0.1374], ["Rh", "4d", 0, 0.5, 0.25], ["Bi", "4c", 0, 0.5, 0], ["Bi", "4e", 0, 0, 0.3319]], "relaxed_in": "r²SCAN+rVV10", "starting_structure": "a calculated one from the Alexandria database"}, "ground_state": {"method": "r²SCAN+rVV10", "program": "our DFT code", "energy_above_hull_meV_per_atom": 78, "magnetic_order": "ferromagnetic"}, "notes_on_the_results": {"notes": ["The remaining notes are on the crystal's structure and ground state.", "DFT often gives a metal weak moments that the real one lacks, so this one's may not be real."]}, "run_times": {"this_property": ["Our DFT code, r²SCAN+rVV10 single point with Bader charges (8 atoms, 512 k-points, spin-polarised): 32 s on 16 vCPUs (AMD EPYC)."]}}